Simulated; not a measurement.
{"formula": "C18H6F18N2", "space_group": "P-1", "property": "orbital make-up of the electronic states", "method": {"name": "r²SCAN+rVV10, with Löwdin's projections of the states", "program": "our DFT code", "known_error": "In our tests on 61 crystals, our DFT code and VASP agreed within 0.05 eV on a centre and 1 point on a share nine times in ten, but another choice of orbitals often changes a share by 10 to 60% of itself, and typically moves a centre by 0.1 eV, or by 0.3 for an early metal's d and 0.7 for a metal's p."}, "notes": ["Our DFT code projects the states on free atoms' orbitals, made orthogonal by Löwdin's method, and our own script averages over energy, so counts and shares are approximate.", "A shell's centre is the mean energy of the middle 80% of its filled states, over all its element's atoms, and its marks are the means around their 10% and 90% points. Its count includes its share of the bonds, so a formally empty shell has one too.", "What a shell has below the lowest energy that is counted, as in the 2s bands of N, O and F, is left out, so its count can be short.", "Energies are from the valence-band top, and states are counted down to −12 eV. A shell may have gaps between its marks, so its centre is a mean and needn't be a level. Weight in a distant band can pull a mark far out, and the centre too.", "The shares of the highest filled and the lowest empty state are means over any states that are degenerate with them. Those within 0.3 eV can differ, since a flatter band nearby can outweigh that state.", "The rest of the states lies in shells that aren't named, such as most elements' outer s, or in no orbital, as between the atoms.", "The remaining notes are on the crystal's structure and ground state.", "In a crystal of molecules, the gap in r²SCAN+rVV10 was typically 35 to 45% narrower than by G₀W₀ in our tests."], "values": {"filled_shells": {"C 2p": {"electrons_per_atom": 2.2, "centre_eV": -5.71, "lower_mark_eV": -9.9, "upper_mark_eV": -1.2}, "H 1s": {"electrons_per_atom": 0.7, "centre_eV": -5.56, "lower_mark_eV": -9.6, "upper_mark_eV": -2.9}, "N 2p": {"electrons_per_atom": 3.6, "centre_eV": -3.09, "lower_mark_eV": -8.9, "upper_mark_eV": -0.2}, "F 2p": {"electrons_per_atom": 5.2, "centre_eV": -5.75, "lower_mark_eV": -9.4, "upper_mark_eV": -3.8}}, "shares_within_0.3_eV_of_the_valence_band_top_percent": {"C 2p": 53, "N 2p": 35, "H 1s": 2, "F 2p": 1, "the rest": 9}, "shares_within_0.3_eV_of_the_conduction_band_bottom_percent": {"C 2p": 73, "N 2p": 23, "F 2p": 1, "the rest": 4}, "shares_of_the_highest_filled_state_percent": {"N 2p": 46, "C 2p": 38, "H 1s": 3, "F 2p": 1, "the rest": 13}, "shares_of_the_lowest_empty_state_percent": {"C 2p": 86, "N 2p": 10, "the rest": 4}}, "structure": {"cell": {"a": 4.883, "b": 5.146, "c": 18.277, "alpha": 84.16, "beta": 86.94, "gamma": 92.07}, "sites": [["C", "2i", 0.0072, 0.4175, 0.3649], ["C", "2i", 0.0348, 0.748, 0.5703], ["C", "2i", 0.138, 0.1995, 0.7178], ["C", "2i", 0.1698, 0.3787, 0.6472], ["C", "2i", 0.2041, 0.3421, 0.7862], ["C", "2i", 0.197, 0.3055, 0.9291], ["C", "2i", 0.232, 0.161, 0.8588], ["C", "2i", 0.3744, 0.344, 0.5941], ["C", "2i", 0.3953, 0.5168, 0.5297], ["H", "2i", 0.0961, 0.0878, 0.4411], ["H", "2i", 0.1712, 0.3852, 0.3251], ["H", "2i", 0.5153, 0.1874, 0.6011], ["N", "2i", 0.2308, 0.7179, 0.5187], ["F", "2i", -0.0036, 0.4903, 0.2028], ["F", "2i", 0.0402, 0.9646, 0.8645], ["F", "2i", 0.0635, 0.6325, 0.0598], ["F", "2i", 0.1247, 0.9006, 0.2721], ["F", "2i", 0.2672, 0.149, 0.987], ["F", "2i", 0.3066, -0.0038, 0.7163], ["F", "2i", 0.358, 0.5224, 0.9226], ["F", "2i", 0.4436, 0.4813, 0.7707], ["F", "2i", 0.4821, 0.0604, 0.8574]], "relaxed_in": "r²SCAN+rVV10", "starting_structure": "a measured one from the Crystallography Open Database"}, "ground_state": {"method": "r²SCAN+rVV10", "program": "our DFT code", "energy_above_hull_meV_per_atom": 229, "magnetic_order": "none"}, "notes_on_the_results": {"notes": ["The remaining notes are on the crystal's structure and ground state.", "Its volume ends 6% smaller than in the measured structure from which it began. The calculation leaves out thermal and zero-point expansion."]}, "run_times": {"this_property": ["Our DFT code, r²SCAN+rVV10 single point with density of states (44 atoms, 75 k-points, 396-point k-mesh for the density of states): 90 s on 16 vCPUs (AMD EPYC)."]}}